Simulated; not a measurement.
{"material": "amorphous SiO₂/largely crystalline HfO₂ with an oxide layer of 75% Y and 25% B", "family": "dipole layers between amorphous silica and largely crystalline hafnia", "design": {"dopant": "Y", "codopant": "B", "share": 25}, "added_cations_1e14_per_cm2": {"B": 1.81, "Y": 5.44}, "method": "Learned potentials made this structure. NEP89 quenched the two films, and PET-MAD relaxed them, and then, with every mass set to 25 u, melted the middle of the stack at 5000 K, held it at 3200 K for 4.5 ps, cooled it to 1400 K in 9 ps and then to 100 K, and relaxed it. r²SCAN at 500 eV (PAW, Γ point, dipole correction) then relaxed it for up to 12 steps, towards 0.12 eV/Å. Atoms tagged 0 stayed where the potentials put them, and those tagged 2 moved as one body. The undoped stacks' and crystalline oxides' values were calculated beforehand in the DFT code, with the same PAW files. A threshold shift is the vacuum step of a blank, which is the same stack with a layer of HfO₂, less this stack's.", "check_against_measurements": "This method missed its check: for six elements, differences between mean shifts were 0.32 V off, where 0.25 was allowed and predicting no change gives 0.44. That supports a large change's direction, and not its size. The other quantities are unchecked. No measured shift was compared for B. Measured with Y alone, in other stacks: −0.14 V for 0.1 nm of its oxide, and −0.22 V for 0.7 nm (Zheng et al., IEEE Transactions on Electron Devices, 2022).", "limits": "There is no silicon channel, gate metal or fixed charge, and the layer was put at the interface by hand. The potentials have no explicit long-range electrostatics. PET-MAD's energies favour large dipoles more than r²SCAN's do, so it probably exaggerates differences between layers. The slab's free faces can set its gap. The melt's height is fixed by an assumed volume for each oxide, which the added thickness mostly repeats.", "note": "This is one small glass. Its step scatters from glass to glass by 0.6 to 1.2 V, depending on the layer, so only the mean of many is a prediction. A state's shares are as the DFT code divides it among the atoms, and another division would give other shares.", "zero_of_the_shifts": "The blank only adds HfO₂ to HfO₂, which should shift nothing, yet its vacuum step lies 0.26 ± 0.05 V from that of the stack with no layer, for an unknown cause. So the zero of these shifts is unsure by about that much, and those from the blank were mostly more negative than the measured ones.", "threshold_shift_of_all_cells_V": {"mean": -0.289, "standard_error": 0.069, "cells": 127, "mean_from_the_stack_with_no_layer": -0.021}, "r2SCAN": {"vacuum_step_hafnia_less_silica_eV": -1.613, "slab_gap_eV": 3.834, "highest_filled_state_shares": {"Si": 0.02, "O": 0.95, "Hf": 0.0, "Y": 0.02, "B": 0.0}, "lowest_empty_state_shares": {"Si": 0.0, "O": 0.39, "Hf": 0.6, "Y": 0.0, "B": 0.0}, "threshold_shift_V": 0.194, "largest_force_left_eV_per_angstrom": 0.095, "dopants": {"B": {"effective_coordination_number": 2.94, "oxygen_bond_angstrom": 1.373, "share_of_its_oxygens_on_Si": 0.17, "share_of_its_oxygens_on_Hf": 0.83}, "Y": {"effective_coordination_number": 5.1, "oxygen_bond_angstrom": 2.252, "share_of_its_oxygens_on_Si": 0.53, "share_of_its_oxygens_on_Hf": 0.67}}, "Si_O_Si_bridges": 38, "oxygens_on_one_Si": 19, "O_O_bonds": 0}, "structure_from_the_learned_potentials": {"cell_angstrom": [10.5, 10.5, 29.0], "elements": "Si O O Si Si Si Si O O Si Si O Si O O O O O O Si O O Si O O O O Si O Si O Si O O O O O O Si O O O Si O Si O Si Si O Si O Si Si O O Si O O O O O O O Si O Si O O O O O O O O O Hf Hf Hf O O O Hf O Hf O Hf O Hf Hf Hf O O O Hf O O Hf Hf O O Hf Hf O O O Hf O O Hf O O Hf O O O O O Hf Hf O O Hf O O Hf O O Hf Hf O O O O O O O O O O O Hf O O O O O O O O O O Y O Y Y O Y B Y O B O O Y", "tags": "00011000001101010111011001100101111101110100111110001101111001001010101012121222221222212211211211212121112211121121212211221222211121121121112211111111111111111111", "positions_angstrom": [[0.76, 0.581, 5.904], [4.452, 4.374, 8.07], [8.65, 3.185, 6.793], [2.482, 6.005, 16.14], [10.066, 3.639, 10.38], [4.683, 7.5, 6.603], [5.706, 1.906, 5.996], [0.191, 9.733, 6.61], [2.17, 0.05, 5.251], [8.631, 1.666, 6.204], [6.134, 7.087, 10.555], [4.521, 7.246, 10.374], [9.533, 9.768, 7.753], [0.34, 1.813, 16.357], [4.379, 6.017, 5.99], [10.273, 2.039, 10.133], [1.183, 1.844, 6.829], [1.014, 10.346, 11.339], [8.961, 3.901, 11.578], [5.785, 1.971, 13.439], [5.341, 3.475, 5.731], [5.488, 10.352, 9.743], [8.537, 3.691, 13.126], [3.704, 10.429, 7.506], [3.813, 7.754, 7.959], [3.569, 10.457, 11.715], [0.914, 4.272, 11.017], [9.352, 4.511, 7.396], [2.787, 3.875, 6.093], [2.299, 3.822, 11.763], [4.206, 8.718, 5.613], [0.231, 0.208, 16.3], [10.083, 10.032, 9.26], [8.189, 5.21, 13.707], [7.302, 2.638, 13.256], [5.413, 1.768, 11.85], [7.197, 1.58, 5.453], [10.436, 6.622, 18.079], [3.212, 4.374, 9.144], [6.955, 8.34, 11.104], [8.646, 0.603, 7.446], [6.29, 5.99, 11.772], [1.56, 3.396, 7.04], [2.054, 3.38, 8.585], [3.242, 7.314, 9.397], [2.701, 4.675, 13.034], [1.144, 8.499, 11.35], [2.211, 0.641, 12.298], [2.089, 8.253, 10.046], [7.62, 7.162, 7.752], [9.89, 1.242, 5.21], [4.726, 0.668, 8.536], [4.656, 0.784, 10.859], [3.535, 4.021, 10.685], [8.622, 8.436, 7.749], [10.069, 0.49, 10.566], [6.962, 6.673, 9.169], [3.891, 1.568, 9.628], [3.843, 5.335, 15.589], [9.582, 4.357, 8.993], [0.354, 4.46, 6.761], [10.194, 7.884, 11.351], [4.675, 0.869, 5.276], [4.265, 4.461, 6.445], [8.972, 0.351, 11.678], [3.661, 10.243, 5.881], [2.574, 5.866, 9.164], [8.454, 5.859, 7.168], [7.742, 8.734, 13.761], [5.608, 1.663, 7.613], [4.869, 3.091, 14.152], [6.298, 7.531, 6.865], [5.088, 8.642, 20.18], [6.726, 1.571, 23.787], [2.515, 1.458, 19.821], [5.288, 1.57, 22.262], [6.188, 1.636, 17.924], [0.043, 5.065, 22.257], [6.4, 10.319, 21.975], [9.17, 5.064, 23.726], [3.874, 6.825, 21.782], [0.038, 1.569, 22.259], [9.566, 3.015, 14.164], [5.285, 8.571, 22.267], [3.872, 10.323, 21.779], [7.873, 10.318, 23.36], [9.132, 3.31, 21.774], [3.798, 6.732, 19.615], [7.876, 6.817, 23.36], [7.876, 3.314, 23.357], [4.336, 7.769, 13.904], [10.164, 10.108, 17.782], [3.914, 8.575, 23.739], [2.659, 8.903, 14.472], [7.238, 3.011, 18.873], [9.126, 6.82, 21.775], [3.618, 10.399, 19.773], [9.139, 10.226, 19.538], [1.474, 8.57, 23.787], [10.387, 4.984, 20.16], [2.623, 6.82, 23.364], [1.134, 4.852, 18.35], [6.409, 3.318, 21.966], [5.071, 1.548, 19.95], [7.997, 8.282, 19.309], [3.624, 3.223, 19.592], [1.159, 3.317, 21.966], [6.731, 5.066, 23.787], [9.22, 3.004, 16.186], [6.11, 0.483, 14.039], [2.616, 6.402, 17.768], [2.625, 3.317, 23.361], [2.531, 5.059, 19.869], [2.679, 8.609, 19.358], [1.152, 6.819, 21.973], [10.383, 8.624, 20.108], [1.15, 10.32, 21.973], [9.278, 6.8, 19.685], [2.621, 10.321, 23.363], [9.166, 8.569, 23.73], [9.877, 3.761, 17.948], [6.283, 8.723, 18.453], [3.916, 1.57, 23.736], [3.881, 3.316, 21.778], [8.943, 3.464, 19.707], [6.401, 6.82, 21.976], [1.479, 5.067, 23.787], [0.037, 8.57, 22.259], [5.292, 5.067, 22.263], [4.593, 1.323, 16.365], [9.777, 1.583, 20.027], [7.927, 5.372, 19.478], [9.122, 10.32, 21.773], [5.041, 5.039, 20.073], [7.274, 0.137, 18.818], [6.726, 8.569, 23.79], [2.352, 3.291, 18.007], [9.778, 10.266, 15.112], [1.473, 1.573, 23.788], [5.282, 6.946, 18.217], [6.039, 8.556, 14.744], [1.661, 9.892, 16.26], [3.92, 5.068, 23.732], [9.166, 1.564, 23.732], [6.496, 6.419, 14.813], [6.72, 8.765, 16.541], [1.899, 7.396, 15.581], [7.663, 1.874, 16.486], [4.878, 3.356, 17.832], [1.392, 4.808, 16.196], [4.28, 9.544, 15.659], [6.318, 5.007, 18.11], [1.9, 8.291, 12.734], [3.319, 3.155, 15.986], [8.343, 0.36, 13.708], [4.724, 10.181, 17.94], [4.665, 5.563, 13.404], [7.489, 5.488, 14.942], [1.198, 8.368, 17.831], [2.125, 0.285, 13.834], [4.449, 0.009, 16.584], [2.109, 2.215, 12.046], [7.791, 4.768, 16.054], [8.325, 7.288, 12.289]]}, "structure_after_r2SCAN": {"cell_angstrom": [10.5, 10.5, 29.0], "elements": "Si O O Si Si Si Si O O Si Si O Si O O O O O O Si O O Si O O O O Si O Si O Si O O O O O O Si O O O Si O Si O Si Si O Si O Si Si O O Si O O O O O O O Si O Si O O O O O O O O O Hf Hf Hf O O O Hf O Hf O Hf O Hf Hf Hf O O O Hf O O Hf Hf O O Hf Hf O O O Hf O O Hf O O Hf O O O O O Hf Hf O O Hf O O Hf O O Hf Hf O O O O O O O O O O O Hf O O O O O O O O O O Y O Y Y O Y B Y O B O O Y", "tags": "00011000001101010111011001100101111101110100111110001101111001001010101012121222221222212211211211212121112211121121212211221222211121121121112211111111111111111111", "positions_angstrom": [[0.76, 0.581, 5.904], [4.452, 4.374, 8.07], [8.65, 3.185, 6.793], [2.924, 5.917, 16.033], [10.166, 3.596, 10.322], [4.683, 7.5, 6.603], [5.706, 1.906, 5.996], [0.191, 9.733, 6.61], [2.17, 0.05, 5.251], [8.631, 1.666, 6.204], [6.188, 7.034, 10.563], [4.572, 7.14, 10.376], [9.533, 9.768, 7.753], [0.632, 1.664, 16.186], [4.379, 6.017, 5.99], [10.423, 2.014, 10.037], [1.183, 1.844, 6.829], [1.158, 10.337, 11.308], [9.046, 3.782, 11.5], [6.041, 1.817, 13.343], [5.341, 3.475, 5.731], [5.539, 10.288, 9.66], [8.744, 3.586, 13.064], [3.704, 10.429, 7.506], [3.813, 7.754, 7.959], [3.728, 10.433, 11.739], [0.99, 4.243, 11.018], [9.352, 4.511, 7.396], [2.787, 3.875, 6.093], [2.386, 3.796, 11.758], [4.206, 8.718, 5.613], [0.62, 0.051, 16.172], [10.111, 10.021, 9.258], [8.405, 5.121, 13.595], [7.537, 2.528, 13.286], [5.702, 1.65, 11.748], [7.197, 1.58, 5.453], [10.932, 6.479, 17.963], [3.219, 4.371, 9.139], [6.957, 8.286, 11.182], [8.646, 0.603, 7.446], [6.421, 5.871, 11.693], [1.56, 3.396, 7.04], [2.054, 3.38, 8.585], [3.293, 7.285, 9.398], [2.845, 4.649, 13.014], [1.261, 8.518, 11.329], [2.354, 0.623, 12.287], [2.195, 8.285, 10.024], [7.62, 7.162, 7.752], [9.89, 1.242, 5.21], [4.726, 0.668, 8.536], [4.807, 0.712, 10.834], [3.6, 4.0, 10.658], [8.622, 8.436, 7.749], [10.194, 0.494, 10.553], [7.011, 6.683, 9.176], [3.954, 1.537, 9.682], [4.279, 5.249, 15.469], [9.582, 4.357, 8.993], [0.354, 4.46, 6.761], [10.31, 7.906, 11.294], [4.675, 0.869, 5.276], [4.265, 4.461, 6.445], [9.168, 0.422, 11.739], [3.661, 10.243, 5.881], [2.575, 5.859, 9.177], [8.454, 5.859, 7.168], [8.061, 8.671, 13.674], [5.608, 1.663, 7.613], [5.066, 2.907, 14.023], [6.298, 7.531, 6.865], [5.633, 8.51, 20.032], [7.282, 1.424, 23.642], [3.048, 1.317, 19.731], [5.844, 1.423, 22.116], [6.654, 1.476, 17.749], [0.6, 4.918, 22.112], [6.956, 10.172, 21.829], [9.727, 4.917, 23.58], [4.431, 6.678, 21.637], [0.594, 1.422, 22.113], [9.851, 2.972, 14.065], [5.842, 8.424, 22.122], [4.429, 10.176, 21.634], [8.43, 10.171, 23.214], [9.689, 3.163, 21.629], [4.318, 6.604, 19.476], [8.432, 6.671, 23.214], [8.433, 3.168, 23.212], [4.587, 7.704, 13.741], [10.582, 9.974, 17.663], [4.471, 8.428, 23.594], [2.936, 8.841, 14.373], [7.828, 2.849, 18.55], [9.682, 6.673, 21.63], [4.139, 10.253, 19.648], [9.605, 10.081, 19.404], [2.03, 8.423, 23.641], [10.909, 4.826, 20.021], [3.18, 6.673, 23.219], [1.634, 4.716, 18.239], [6.965, 3.171, 21.821], [5.609, 1.42, 19.796], [8.513, 8.114, 19.048], [4.138, 3.083, 19.464], [1.716, 3.17, 21.821], [7.288, 4.919, 23.642], [9.569, 2.9, 16.08], [6.358, 0.319, 13.923], [3.101, 6.297, 17.655], [3.181, 3.171, 23.215], [3.06, 4.932, 19.744], [3.186, 8.463, 19.282], [1.709, 6.673, 21.828], [10.881, 8.476, 19.958], [1.707, 10.174, 21.828], [9.761, 6.652, 19.545], [3.177, 10.174, 23.218], [9.723, 8.423, 23.584], [10.371, 3.645, 17.799], [6.772, 8.595, 18.264], [4.472, 1.423, 23.59], [4.438, 3.169, 21.633], [9.457, 3.315, 19.553], [6.957, 6.674, 21.83], [2.036, 4.92, 23.641], [0.594, 8.424, 22.114], [5.849, 4.92, 22.117], [4.99, 1.199, 16.273], [10.278, 1.433, 19.873], [8.428, 5.196, 19.383], [9.679, 10.174, 21.627], [5.573, 4.902, 19.942], [7.744, 0.001, 18.684], [7.283, 8.422, 23.644], [2.814, 3.124, 17.919], [10.223, 9.991, 14.994], [2.03, 1.426, 23.643], [5.784, 6.812, 18.064], [6.316, 8.506, 14.572], [2.084, 9.798, 16.205], [4.476, 4.922, 23.586], [9.723, 1.418, 23.587], [6.799, 6.382, 14.724], [7.064, 8.797, 16.344], [2.286, 7.29, 15.497], [8.082, 1.629, 16.195], [5.368, 3.226, 17.716], [1.876, 4.684, 16.106], [4.589, 9.437, 15.552], [6.813, 4.868, 17.989], [2.029, 8.266, 12.697], [3.738, 3.055, 15.884], [8.654, 0.28, 13.816], [5.172, 10.036, 17.809], [4.85, 5.502, 13.266], [7.755, 5.419, 14.835], [1.663, 8.253, 17.768], [2.33, 0.25, 13.822], [4.839, -0.117, 16.472], [2.216, 2.191, 12.038], [8.099, 4.683, 15.939], [8.481, 7.219, 12.195]]}, "run_times": ["melt and quench of 2 cells with the learned potential PET-MAD, 64 runs (164 atoms): 1,966 to 5,581 s each on 4 vCPUs (AMD EPYC, Intel Xeon).", "r²SCAN relaxation, 127 runs (164 atoms): 121 to 955 s each on 16 vCPUs (AMD EPYC, Intel Xeon).", "HSE06 single point, 4 runs (164 atoms): 541 to 671 s each on 16 vCPUs (AMD EPYC)."]}